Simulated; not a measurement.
{"formula": "VRhAs", "space_group": "Pnma", "property": "refractive index and optical absorption", "method": {"name": "r²SCAN by independent particles, moved to HSE06's gap, without excitons, local fields, phonons or spin–orbit coupling", "program": "dft"}, "notes": ["HSE06 can open a false gap in a magnetic chalcogenide, pnictide or intermetallic compound of V, Cr, Fe, Co or Ni that is really a metal, or make a real gap far too wide: in one of our tests three times the measured one.", "Coordinates of k are in the reciprocal axes of the conventional cell.", "The remaining notes are on the crystal's structure and ground state.", "r²SCAN can choose the wrong magnetic order, or give one to a crystal that really has none."], "caution": "Some of these results are doubtful; see the notes after them.", "values": {"refractive_index_at_589_nm": null, "onset_of_direct_absorption_at_1_per_μm_eV": null}, "structure": {"cell": {"a": 6.254, "b": 3.879, "c": 7.267}, "sites": [["V", "4c", 0.0299, 0.25, 0.1787], ["Rh", "4c", 0.1461, 0.25, 0.5633], ["As", "4c", 0.2538, 0.25, 0.8781]], "relaxed_in": "r²SCAN", "starting_structure": "a calculated one from the Materials Project"}, "ground_state": {"method": "r²SCAN", "program": "dft", "energy_above_hull_meV_per_atom": 0, "magnetic_order": "antiferromagnetic"}, "notes_on_the_results": {"notes": ["The unshifted direct gap is under 0.15 eV. The dipoles grow as one over that gap, and a shift doesn't shrink them, so the absorption near the edge can be far too high. So none of the figures in these notes is given as a value.", "Optical spectrum by independent particles, in the DFT code with r²SCAN, without excitons, local fields, phonons or spin–orbit coupling. Every transition is moved up by 0.20 eV, which makes the least direct gap 0.32 eV, as in HSE06. The band gap in HSE06 is 0.25 eV, and without phonons nothing is absorbed between the two.", "The transition across r²SCAN's least direct gap, at a point near k = (0, 0.13, 0), is weak: its Kane energy 2|p|²/m is 0.20 eV, as a mean over polarisations (0.60 along a, 0.00 along b and 0.00 along c). The first one at that point whose mean Kane energy is 1 eV or more lies 2.56 eV higher.", "Averaged over polarisations, absorption reaches 1 per μm (10⁴ cm⁻¹) at 0.32 eV, which is 0.07 eV above the band gap of 0.25 eV, and 10 per μm at 0.81 eV. At 589 nm (2.10 eV) it is 64 per μm.", "Some polarisation reaches 1 per μm at 0.32 eV, and at 0.57 eV all of them do, a spread of 0.25 eV. By axis, it is first reached at 0.32 eV along a, 0.57 eV along b and 0.54 eV along c.", "Up to 7 eV, the mean ε₂ has a peak of 39 at 1.1 eV.", "With the ions held, the mean permittivity is 39.92 in the static limit, for a long-wave index of 6.32 and a birefringence of 0.741. At 589 nm the mean refractive index is 4.28 (3.53 along a, 4.18 along b and 5.09 along c), with a birefringence of 1.564. That photon's energy lies above the direct gap, so the index there is the real part of a complex one, and can change fast with the wavelength. The mean index doesn't rise from 656 nm to 486, where it is 4.64 and 3.64, so it has no Abbe number.", "Sunlight (AM1.5G) offers 69.0 mA/cm² above the band gap of 0.25 eV, of which a film 500 nm thick on a mirror, with no reflection at its front, absorbs 68.1 by direct transitions. With only the radiative loss of a perfect absorber with that gap, the film's efficiency would be 3.0%.", "The shift exceeds the gap that it corrects, so the strength of the absorption near the edge is uncertain. In a magnet one shift for all transitions is crude, and those within an ion's own shell, which colour many such crystals, are missing.", "The remaining notes are on the crystal's structure and ground state.", "Calculated moments can open a gap as narrow as this crystal's in one that is really a metal, as r²SCAN's do in TaSe₂, though a real gap may also be wider."], "on_the_method": {"known_error": "Our tests don't cover a spectrum that fails its checks."}}, "run_times": {"this_property": ["HSE06 single point with band energies, 3 runs (12 atoms, 54 k-points, spin-polarised): from 4.0 min (bands at 4 k-points) to 4.9 min (bands at 7 k-points) on 16 vCPUs (AMD EPYC), summing to 13 min.", "HSE06 single point (12 atoms, 54 k-points, spin-polarised): 2.1 min on 16 vCPUs (AMD EPYC).", "r²SCAN single point with independent-particle optics (12 atoms, 224 k-points, 78 empty bands, spin-polarised): 40 min on 16 vCPUs (AMD EPYC).", "r²SCAN single point with independent-particle optics (12 atoms, 224 k-points, 1 k-point for the optics, 55 empty bands, spin-polarised): 2.2 min on 4 vCPUs (AMD EPYC).", "Together these used 15 vCPU-hours."]}}